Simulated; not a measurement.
{"formula": "C8H12I2", "space_group": "C2/c", "property": "band gap", "method": {"name": "HSE06, without phonons or spin–orbit coupling, but for the values that name the coupling", "program": "dft", "known_error": "In our tests on crystals of molecules or rare-gas atoms, HSE06's gap was 2 to 4.6 eV narrower than our G₀W₀'s and 3.8 narrower than one measured band gap, though 0.3 above one edge of absorption."}, "notes": ["HSE06's band edges were sought on its k-mesh, at points where the ground state's bands lie at or near their edges, and where its own levels pointed to a narrower gap. So a place that symmetry doesn't fix is usually taken from those bands, and is only rough.", "The change that spin–orbit coupling makes to the gap is from HSE06 made self-consistent with it.", "Coordinates of k are in the reciprocal axes of the conventional cell."], "values": {"band_gap_eV": 4.08, "gap_type": "indirect", "valence_top_at": "zone-boundary point k = (1, 0, 0)", "conduction_bottom_at": "near k = (0.4, 0, 0.4)", "least_direct_gap_eV": 4.2, "least_direct_gap_at": "zone-boundary point k = (1, 0, 0)", "band_gap_with_spin_orbit_eV": 4.01, "least_direct_gap_with_spin_orbit_eV": 4.1}, "structure": {"cell": {"a": 12.552, "b": 6.379, "c": 12.743, "beta": 94.55}, "sites": [["C", "8f", 0.0382, 0.1637, 0.127], ["C", "8f", 0.038, 0.0339, 0.2099], ["C", "8f", 0.0497, 0.3213, 0.3933], ["C", "8f", 0.1196, 0.1687, 0.048], ["H", "8f", 0.0165, 0.48, 0.3888], ["H", "8f", 0.0809, 0.1463, 0.9687], ["H", "8f", 0.0865, 0.3004, 0.4735], ["H", "8f", 0.1111, 0.3097, 0.338], ["H", "8f", 0.1568, 0.3241, 0.0484], ["H", "8f", 0.1823, 0.0519, 0.0621], ["I", "8f", 0.1557, 0.2106, 0.7326]], "relaxed_in": "r²SCAN+rVV10", "starting_structure": "a measured one from the Crystallography Open Database"}, "ground_state": {"method": "r²SCAN+rVV10", "program": "dft", "energy_above_hull_meV_per_atom": 140, "band_gap_eV": 3.27, "band_gap_with_spin_orbit_eV": 3.21, "magnetic_order": "none"}, "notes_on_the_results": {"notes": ["The remaining notes are on the crystal's structure and ground state.", "Its volume ends 5% smaller than in the measured structure from which it began. The calculation leaves out thermal and zero-point expansion."]}, "run_times": {"this_property": ["HSE06 single point with band energies, 2 runs (44 atoms): 21 s (9 k-points, bands at 2 k-points) and 25 s (15 k-points, bands at 6 k-points) on 16 vCPUs (Intel Xeon).", "HSE06+SOC single point with band energies (44 atoms, 9 k-points, bands at 2 k-points): 89 s on 32 vCPUs (Intel Xeon).", "Together these used 60 vCPU-minutes."]}}